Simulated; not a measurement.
{"step": "cyclo[CH(SiCl2)CHCHCHCH]* → (Cp)* + SiCl2*", "abbreviations": {"Cp": "cyclopentadienyl, C5H5"}, "face": "ScSi(010)", "about": "Part of a network of reactions for the thermal atomic layer deposition of ScSi on itself. The slab was cut from the crystal at rev-vdW-DF2's lattice (a = 3.975, b = 9.870, c = 3.658 Å), and is 7.6 Å thick, with its lowest 50% of atoms held and Sc and Si outermost. In rev-vdW-DF2 it had the lowest surface energy of 26 endings of 9 low-index faces that aren't polar, each in its smallest cell, at chemical potentials midway between those of the film's equilibria with its two neighbouring solids. In rev-vdW-DF2's tests of this slab with Cl, CO and an adatom, a finer k-mesh than the energies' moved an energy of adsorption by up to 0.01 eV (0.6%), a wider cell (where the site was the same) by 0.007 eV (0.3%), and more held layers by 0.02 eV (1.1%), where the percentages are of those energies' mean size. Its low work function can bring the program's warning of density in the vacuum, but 7.5 Å more vacuum moved the energies of HN(CH₃)₂, CH₃ and Br by at most 0.001 eV (0.1% of their binding).", "method": "Plane-wave PAW DFT in our DFT code. rev-vdW-DF2 made the structures and vibrations, from starts that learned potentials proposed, and r²SCAN+rVV10, optB88-vdW and RPBE are single points on those structures. optB88-vdW is close kin to rev-vdW-DF2, so their agreement shows little, and RPBE has no dispersion, so it binds large fragments too weakly. A star marks what is adsorbed. Each fragment is alone in its cell on a clean face, where a film that grows is crowded and rough. Energies are electronic, with no zero-point energy unless they say so. The slab is Sc32Si32, with its lowest 32 atoms held, in a cell of 1.16 nm² by 25 Å, with a dipole correction. Its k-mesh is 2×2 shifted for structures and 3×3 for energies, which are extrapolated from a Gaussian smearing of 0.2 eV. Each energy had a search for lower electronic states. rev-vdW-DF2's also tested for a magnet, and the other methods have spin only where it found one. Wavenumbers are with the slab held still, so by the reduced mass the stretch of a bond to one of its atoms is too low, by up to about half where that atom is much the lighter. Reactants and products are each at their lowest found, and apart, from runs that aren't among those timed here. Atoms count as bonded within 1.22 times the sum of their covalent radii plus 0.1 Å, and hollows of different stacking aren't told apart.", "search": "The learned potential PET-MAD began 18 scans and 40 guesses with the bonds half made, and refined the lowest, which it also tried at 24 other places. Another learned potential climbed from 32 copies of the lowest tops. DFT tried 3 of the lowest paths, and a lower one may exist. Moves between sites and conformers are taken to be faster than the step. One calculator jumped between all these structures, which is the likely cause of any warning on its trajectory's energy.", "known_errors": ["Against 15 barriers of small molecules on Ru, Rh, Ir and NiAl, derived from measurements (three are those of functionals that match molecular beams, one of them RPBE), the mean absolute error was 0.41 eV (46% of the mean size) in rev-vdW-DF2, 0.50 (55%) in r²SCAN+rVV10, 0.35 (39%) in optB88-vdW and 0.16 (18%) in RPBE. On average rev-vdW-DF2 put the 7 from the gas 0.56 eV (77%) too low, the 5 splittings on the surface 0.29 eV (31%) too low and the 3 recombinations 0.28 eV (22%) too high. In rev-vdW-DF2, 29 differences between them of over 0.2 eV (0.87 on average) were 58% off, and 86% had the right sign. So rev-vdW-DF2 missed our pass mark (0.2 eV and 25%, with differences under 50% off and 85% right in sign). RPBE met it. Trends between faces are barely tested. No measured case had a halogen, a precursor or a large ligand, or was on Mo or a silicide.", "A random 162 steps were searched again on PET-MAD alone, about three times as hard and from another seed. In rev-vdW-DF2 its top was over 0.1 eV lower (about 14% of a typical barrier) in 24, and that much higher in 11. Only 10 of the lower ones were converged saddles that lead to the products, and those were at most 0.5 eV lower.", "As a test of the program alone, VASP made r²SCAN+rVV10 single points on the same structures for 1099 steps of smaller fragments without spin. Its barriers differed from our DFT code's by a mean 0.004 eV (0.6% of their mean size), and by at most 0.03."], "outcome": "The top is a saddle that was converged on DFT's forces, with a negative curvature along its mode. DFT relaxations from its two sides gave the structures before and after it. Those could stop at 0.05 eV/Å, so either may be a shelf and no true minimum. The saddle's mode hardly changes the reacting Si–C distance, so it's mainly another motion, such as a turn, a slide or an approach to the slab.", "top_above_the_reactants_eV": {"rev-vdW-DF2": 0.37, "r²SCAN+rVV10": 0.45, "optB88-vdW": 0.39, "RPBE": 0.44, "range": "0.08 eV, 19% of their mean size (0.08 eV without RPBE)"}, "reaction_energy_eV": {"rev-vdW-DF2": -1.23, "r²SCAN+rVV10": -1.15, "optB88-vdW": -1.21, "RPBE": -1.17, "range": "0.08 eV, 7% of their mean size (0.08 eV without RPBE)", "signs": "agree"}, "rates": {"about": "By transition-state theory, at kT/h over the highest in free energy of the top and the two sides, with no tunnelling, diffusion or count of equivalent paths. Where two fragments meet, a constant is per site, and is to be multiplied by both coverages. The adsorbate's atoms vibrate harmonically on a rigid slab, with imaginary modes and those under 50 cm⁻¹ raised to that, which understates the entropy of what is loosely bound.", "°C": [200, 300, 400], "forward": {"rev-vdW-DF2_zero_point_change_to_the_top_eV": -0.04, "rev-vdW-DF2_prefactor_over_the_top_at_300_°C_per_s": "1.6e+12", "log10_rate_constant_per_s": {"rev-vdW-DF2": [8.7, 9.3, 9.8], "r²SCAN+rVV10": [7.8, 8.6, 9.1], "optB88-vdW": [8.4, 9.1, 9.6], "RPBE": [7.9, 8.7, 9.2], "range": [0.9, 0.7, 0.7], "range_without_RPBE": [0.9, 0.7, 0.7]}}, "backward": {"rev-vdW-DF2_zero_point_change_to_the_top_eV": -0.04, "rev-vdW-DF2_prefactor_over_the_top_at_300_°C_per_s": "6.8e+11", "log10_rate_constant_per_s": {"rev-vdW-DF2": [-4.7, -1.8, 0.2], "r²SCAN+rVV10": [-4.9, -1.9, 0.1], "optB88-vdW": [-4.8, -1.9, 0.1], "RPBE": [-4.9, -2.0, 0.1], "range": [0.2, 0.2, 0.1], "range_without_RPBE": [0.2, 0.1, 0.1]}}}, "in_rev-vdW-DF2": {"apart": {"cyclo[CH(SiCl2)CHCHCHCH]*": "Cl to 1 Sc; Si to 1 Sc; C to 1 Sc (×2)", "(Cp)*": "C to 1 Sc (×5)", "SiCl2*": "Cl to 2 Sc (×2); Si to 4 Sc and 1 Si"}, "along_the_path": {"before": {"eV_against_the_top_on_the_structures_mesh": -0.03, "parting_Si2–C4_Å": 1.95, "bonded": "Cl to 1 Sc; Si to 1 Sc; C to 1 Sc (×4)"}, "top": {"eV_against_the_top_on_the_structures_mesh": 0.0, "parting_Si2–C4_Å": 1.98, "bonded": "Cl to 1 Sc; Si to 1 Sc; C to 1 Sc (×4)"}, "after": {"eV_against_the_top_on_the_structures_mesh": -3.61, "parting_Si2–C4_Å": 4.9, "bonded": "Cl to 2 Sc (×2); Si to 4 Sc and 1 Si; C to 1 Sc (×5)"}}, "at_the_top": {"bonds_to_the_slab_Å": {"Cl1–Sc(s)": [2.62], "Si2–Sc(s)": [2.69], "C6–Sc(s)": [2.71], "C8–Sc(s)": [2.6], "C10–Sc(s)": [2.5], "C12–Sc(s)": [2.56]}, "own_bonds_Å": {"Cl1–Si2": 2.39, "Si2–Cl3": 2.16, "Si2–C4": 1.98, "C4–C6": 1.5, "C6–C8": 1.38, "C8–C10": 1.44, "C4–C12": 1.5, "C10–C12": 1.41}, "bader_charge_e": -1.35, "bader_charges_e": {"Cl1": -0.74, "Si2": 1.2, "Cl3": -0.76, "C4": -0.58, "C6": -0.14, "C8": -0.1, "C10": -0.17, "C12": -0.18}, "work_function_eV": {"clean": 2.93, "with_it": 3.78}, "d_band_centre_of_the_bonded_atoms_when_clean_eV": 1.38, "largest_move_of_a_slab_atom_Å": 0.35, "wavenumbers_cm-1": "11i 40 65 73 104 118 137 164 174 179 222 250 286 300 406 548 594 673 703 735 803 820 868 893 951 957 1015 1031 1076 1125 1233 1334 1359 1443 2795 3044 3077 3119 3137", "structure_Å": "Cl1 0.00 0.00 2.34; Si2 1.46 -1.89 2.19; Cl3 0.75 -2.78 4.03; C4 3.00 -0.87 2.92; H5 2.63 -0.81 3.97; C6 4.31 -1.61 2.89; H7 4.42 -2.66 3.14; C8 5.34 -0.71 2.69; H9 6.40 -0.94 2.71; C10 4.79 0.58 2.40; H11 5.35 1.52 2.36; C12 3.38 0.49 2.43; H13 2.71 1.35 2.52; Sc(s) -1.11 -0.78 0.10; Sc(s) 1.70 -3.48 0.04; Sc(s) 4.22 -0.71 0.34"}}, "notes": ["Past the top further bonds part, to give (Cp)* + 2 Cl* + Si*, so the path doesn't end at the equation's products, and any backward rate follows only from detailed balance."], "run_times": ["a search for a fragment's poses with the learned potential PET-MAD (77 atoms): 945 s on 16 vCPUs (AMD EPYC).", "a search for a step's saddles with the learned potential PET-MAD (77 atoms): 2,043 s on 16 vCPUs (AMD EPYC).", "rev-vdW-DF2 search for a saddle and its ends in our DFT code, with the learned potential PET-MAD choosing the steps, 2 runs (77 atoms): 1,306 to 7,295 s each on 16 vCPUs (Intel Xeon).", "rev-vdW-DF2 relaxation of a slab in our DFT code (64 atoms): 66 s on 16 vCPUs (Intel Xeon).", "rev-vdW-DF2 single point on a slab in our DFT code, with a search for lower electronic states, 3 runs (64 to 77 atoms): 26 to 248 s each on 16 vCPUs (AMD EPYC, Intel Xeon).", "r²SCAN+rVV10 single point on a slab in our DFT code, with a search for lower electronic states, 2 runs (64 to 77 atoms): 99 to 155 s each on 16 vCPUs (AMD EPYC).", "optB88-vdW single point on a slab in our DFT code, with a search for lower electronic states, 2 runs (64 to 77 atoms): 34 to 67 s each on 16 vCPUs (AMD EPYC).", "RPBE single point on a slab in our DFT code, with a search for lower electronic states, 2 runs (64 to 77 atoms): 47 to 48 s each on 16 vCPUs (Intel Xeon).", "searches for saddles and their ends with a learned potential, and not DFT (77 atoms): 9 s on one shared H100.", "rev-vdW-DF2 force constants of an adsorbate by finite differences in our DFT code, 3 runs (77 atoms): 327 to 399 s each on 16 vCPUs (AMD EPYC)."]}